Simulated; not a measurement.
{"formula": "Ca2Pd3Au", "space_group": "R-3m", "property": "Mössbauer parameters", "of": {"nucleus": "197Au"}, "method": {"name": "r²SCAN", "program": "dft", "known_error": "Those of linear gold(I) were 11 to 38% too small, and those of square-planar gold(III) up to 1.9 mm/s off, most of all where the measured one is near zero."}, "notes": ["Spin–orbit coupling is left out, which can move the gradients at and beside Au. In our tests it moved some heavy elements' by next to nothing, and Bi's in Bi₂Se₃ by over half.", "The line was fitted to shifts from −1.47 to +2.45 mm/s, so one outside that range may be further off."], "structure": {"cell": {"a": 5.49, "c": 13.346}, "sites": [["Ca", "6c", 0, 0, 0.3757], ["Pd", "9d", 0.5, 0, 0.5], ["Au", "3a", 0, 0, 0]], "relaxed_in": "r²SCAN", "starting_structure": "a calculated one, made by putting other elements into a structure from the Materials Project or the Crystallography Open Database and relaxing it with the learned potential PET-OMat"}, "values": {"sites": {"Au": {"isomer_shift_mm_per_s": null, "quadrupole_splitting_mm_per_s": -3.27, "Vzz_1e21_V_per_m2": -30.8, "asymmetry": 0, "Vzz_axis": "along c"}}}, "ground_state": {"method": "r²SCAN", "program": "dft", "energy_above_hull_meV_per_atom": 0, "magnetic_order": "none"}, "notes_on_the_results": {"notes": ["The parameters are for atoms at rest. Velocities are for the γ ray of 77.3 keV. The splitting has the sign of eQVzz, for the ground level's tabulated quadrupole moment Q of +547 mb (Stone, IAEA, INDC(NDS)-0833, 2021).", "At Au the isomer shift comes out as +4.09 mm/s.", "By Löwdin's projections in the DFT code, Au's d orbitals hold 9.66 electrons, and dxy + dx²−y² − (dxz + dyz)/2 − dz² is +0.03, with z along the axis of Vzz. These counts move charge from anions to cations, so they compare only between sites with like neighbours, and to about 0.03 electron. A positive imbalance makes Vzz more positive, but uneven p orbitals, which aren't counted, often outweigh it.", "The isomer shift is against a source in Pt, from the density at the nucleus by a straight line that is fitted to the measured shifts of 12 sites. It misses those by nearly a fifth of their range, so the shift isn't given as a value."]}, "run_times": {"this_property": ["r²SCAN single point with electric field gradients (6 atoms, 15×15×15 k-mesh): 1.7 min on 4 vCPUs (Intel Xeon).", "r²SCAN single point with electric field gradients on a coarser k-mesh as a check (6 atoms, 12×12×12 k-mesh): 28 s on 4 vCPUs (Intel Xeon).", "r²SCAN single point (6 atoms, 9×9×9 k-mesh): 16 s on 4 vCPUs (AMD EPYC).", "Together these used 9.7 vCPU-minutes."]}}